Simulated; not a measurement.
{"series": "The ions of RuO3Fₙ, in the gas", "what_changes": "the number of F ligands, n", "about": "These values are gathered from the members' own records, and the series may have further members that aren't given here. A pair of members is compared in the methods that have both. The methods disagree on it if two put it in opposite orders, each by more than any stated margin, and it's otherwise too close to tell if one is within that margin. Signs are counted likewise. A percentage is null where the mean size is within the margin. Agreement between methods doesn't show that they're right.", "quantities": [{"quantity": "the vertical ionisation energy, in eV", "methods_and_checks": ["Single points in PySCF, in a triple-zeta basis with diffuse functions (quadruple zeta for CCSD(T)), on ωB97X-D3(BJ) structures, with a shared spin–orbit shift and, unless the value is vertical, zero-point energy. A member may never have been made. The check that follows covers only the members that are marked as within it. On 24 measured vertical ionisation energies of transition metals' compounds (d⁰ and d¹⁰ halides and oxides, metallocenes and two carbonyls), ωB97M-V is off by a mean of 0.22 eV (2.3%), which passes the limit of 5% that was set beforehand, as do its trends."], "members": [{"member": "RuO3", "note": "It's within the check. In the reference determinant of B2GP-PLYP-D3(BJ), RuO3⁺ at the neutral's structure is a mixture of spins (⟨S²⟩ is 0.99, against 0.75 for a pure doublet), which makes B2GP-PLYP-D3(BJ) less sure.", "ωB97M-V": 11.23, "PBE0-D3(BJ)": 11.04, "r²SCAN-D4": 10.76, "B2GP-PLYP-D3(BJ)": 11.15, "CCSD(T)": 10.91}, {"member": "RuO3F", "note": "ωB97M-V is 0.88 eV from CCSD(T) for this value, so the main value is unsure. CCSD(T) is unsure, since its triples move it by 0.94 eV for this value. Its own record has more doubts.", "ωB97M-V": 10.99, "PBE0-D3(BJ)": 10.82, "r²SCAN-D4": 10.3, "B2GP-PLYP-D3(BJ)": 9.21, "CCSD(T)": 10.12}, {"member": "RuO3F2", "note": "In ωB97M-V, RuO3F2⁺ at the neutral's structure is a mixture of spins (⟨S²⟩ is 1.35, against 0.75 for a pure doublet), and no energy is corrected for that. In ωB97M-V, RuO3F2 is a mixture of spins (⟨S²⟩ is 0.54, against 0.00 for a pure singlet), and no energy is corrected for that.", "ωB97M-V": 13.07, "PBE0-D3(BJ)": 12.86, "r²SCAN-D4": 12.77, "B2GP-PLYP-D3(BJ)": 13.6, "CCSD(T)": 13.33}], "agreement": {"margin": 0.05, "all methods": {"on_each_member's_sign": {"agree": 3, "disagree": 0}, "on_each_pair's_order": {"agree": 3, "disagree": 0}}, "PBE0-D3(BJ) against ωB97M-V": {"on_each_member's_sign": {"agree": 3, "disagree": 0}, "on_each_pair's_order": {"agree": 3, "disagree": 0}, "mean_difference": -0.19, "mean_absolute_difference_as_percent_of_the_mean_size": 1.6, "mean_absolute_difference_in_changes_between_members_as_percent_of_their_mean_size": 1.9}, "r²SCAN-D4 against ωB97M-V": {"on_each_member's_sign": {"agree": 3, "disagree": 0}, "on_each_pair's_order": {"agree": 3, "disagree": 0}, "mean_difference": -0.487, "mean_absolute_difference_as_percent_of_the_mean_size": 4.1, "mean_absolute_difference_in_changes_between_members_as_percent_of_their_mean_size": 18.7}, "B2GP-PLYP-D3(BJ) against ωB97M-V": {"on_each_member's_sign": {"agree": 3, "disagree": 0}, "on_each_pair's_order": {"agree": 3, "disagree": 0}, "mean_difference": -0.443, "mean_absolute_difference_as_percent_of_the_mean_size": 6.8, "mean_absolute_difference_in_changes_between_members_as_percent_of_their_mean_size": 111.1}, "CCSD(T) against ωB97M-V": {"on_each_member's_sign": {"agree": 3, "disagree": 0}, "on_each_pair's_order": {"agree": 3, "disagree": 0}, "mean_difference": -0.31, "mean_absolute_difference_as_percent_of_the_mean_size": 4.1, "mean_absolute_difference_in_changes_between_members_as_percent_of_their_mean_size": 54.3}}}, {"quantity": "the adiabatic ionisation energy, in eV", "methods_and_checks": ["Single points in PySCF, in a triple-zeta basis with diffuse functions (quadruple zeta for CCSD(T)), on ωB97X-D3(BJ) structures, with a shared spin–orbit shift and, unless the value is vertical, zero-point energy. A member may never have been made. Each ion has the lowest form that any start reached. Other isomers weren't searched for, and may lie lower. The check that follows covers only the members that are marked as within it. On 23 measured adiabatic ionisation energies of transition metals' compounds (small oxides, carbonyls, Cp compounds and three monofluorides), ωB97M-V is off by a mean of 0.22 eV (2.9%), which passes the limit of 5% that was set beforehand, as do its trends."], "members": [{"member": "RuO3", "note": "The double hybrid lies 1.80 eV outside the other functionals' range for this value. Either side may be wrong, as where one determinant describes a species badly. In B2GP-PLYP-D3(BJ) the adiabatic ionisation energy is above the vertical one, by up to 1.77 eV in electronic energy, which a method's own lowest structures and states couldn't give. These are single points on ωB97X-D3(BJ)'s, so at least one of the two values is poor there. Its own record has more doubts.", "ωB97M-V": 11.12, "PBE0-D3(BJ)": 10.86, "r²SCAN-D4": 10.55, "B2GP-PLYP-D3(BJ)": 12.92, "CCSD(T)": 10.96}, {"member": "RuO3F", "note": "ωB97M-V is 0.61 eV from CCSD(T) for this value, so the main value is unsure. CCSD(T) is unsure, since its triples move it by 0.72 eV for this value. Its own record has more doubts.", "ωB97M-V": 10.62, "PBE0-D3(BJ)": 10.46, "r²SCAN-D4": 10.09, "B2GP-PLYP-D3(BJ)": 9.08, "CCSD(T)": 10.01}, {"member": "RuO3F2", "note": "RuO3F2⁺ has 1 new O–O contact at a bonding distance (1.26 Å). So this value isn't comparable with an intact ion's. ωB97M-V is 0.83 eV from CCSD(T) for this value, so the main value is unsure. In ωB97M-V, RuO3F2 is a mixture of spins (⟨S²⟩ is 0.54, against 0.00 for a pure singlet), and no energy is corrected for that. Its own record has more doubts.", "ωB97M-V": 9.96, "PBE0-D3(BJ)": 10.23, "r²SCAN-D4": 10.94, "B2GP-PLYP-D3(BJ)": 10.17, "CCSD(T)": 10.79}], "agreement": {"margin": 0.05, "all methods": {"on_each_member's_sign": {"agree": 3, "disagree": 0}, "on_each_pair's_order": {"agree": 1, "disagree": 2}}, "PBE0-D3(BJ) against ωB97M-V": {"on_each_member's_sign": {"agree": 3, "disagree": 0}, "on_each_pair's_order": {"agree": 3, "disagree": 0}, "mean_difference": -0.05, "mean_absolute_difference_as_percent_of_the_mean_size": 2.2, "mean_absolute_difference_in_changes_between_members_as_percent_of_their_mean_size": 45.7}, "r²SCAN-D4 against ωB97M-V": {"on_each_member's_sign": {"agree": 3, "disagree": 0}, "on_each_pair's_order": {"agree": 1, "disagree": 2}, "mean_difference": -0.04, "mean_absolute_difference_as_percent_of_the_mean_size": 6.6, "mean_absolute_difference_in_changes_between_members_as_percent_of_their_mean_size": 133.6}, "B2GP-PLYP-D3(BJ) against ωB97M-V": {"on_each_member's_sign": {"agree": 3, "disagree": 0}, "on_each_pair's_order": {"agree": 2, "disagree": 1}, "mean_difference": 0.157, "mean_absolute_difference_as_percent_of_the_mean_size": 11.2, "mean_absolute_difference_in_changes_between_members_as_percent_of_their_mean_size": 287.9}, "CCSD(T) against ωB97M-V": {"on_each_member's_sign": {"agree": 3, "disagree": 0}, "on_each_pair's_order": {"agree": 2, "disagree": 1}, "mean_difference": 0.02, "mean_absolute_difference_as_percent_of_the_mean_size": 5.0, "mean_absolute_difference_in_changes_between_members_as_percent_of_their_mean_size": 124.1}}}, {"quantity": "the adiabatic electron affinity, in eV", "methods_and_checks": ["Single points in PySCF, in a triple-zeta basis with diffuse functions (quadruple zeta for CCSD(T)), on ωB97X-D3(BJ) structures, with a shared spin–orbit shift and, unless the value is vertical, zero-point energy. A member may never have been made. Each ion has the lowest form that any start reached. Other isomers weren't searched for, and may lie lower. The check that follows covers only the members that are marked as within it. On 36 measured adiabatic electron affinities of transition metals' compounds (mostly oxides and carbonyls, with only two halides), ωB97M-V is off by a mean of 0.20 eV (9.8%), which passes the limit of 12% that was set beforehand, as do its trends."], "members": [{"member": "RuO3", "note": "ωB97M-V is 0.38 eV from CCSD(T) for this value, so the main value is unsure. In B2GP-PLYP-D3(BJ) the adiabatic affinity is above the vertical detachment energy, by up to 0.11 eV in electronic energy, which a method's own lowest structures and states couldn't give. These are single points on ωB97X-D3(BJ)'s, so at least one of the two values is poor there. Its own record has more doubts.", "ωB97M-V": 3.18, "PBE0-D3(BJ)": 3.14, "r²SCAN-D4": 3.0, "B2GP-PLYP-D3(BJ)": 2.44, "CCSD(T)": 2.8}, {"member": "RuO3F", "note": "ωB97M-V is 0.36 eV from CCSD(T) for this value, so the main value is unsure.", "ωB97M-V": 3.7, "PBE0-D3(BJ)": 3.54, "r²SCAN-D4": 3.26, "B2GP-PLYP-D3(BJ)": 3.49, "CCSD(T)": 3.35}, {"member": "RuO3F2", "note": "ωB97M-V is 0.36 eV from CCSD(T) for this value, so the main value is unsure. In ωB97M-V, RuO3F2 is a mixture of spins (⟨S²⟩ is 0.54, against 0.00 for a pure singlet), and no energy is corrected for that. Its own record has more doubts.", "ωB97M-V": 5.11, "PBE0-D3(BJ)": 4.93, "r²SCAN-D4": 4.54, "B2GP-PLYP-D3(BJ)": 4.46, "CCSD(T)": 4.76}], "agreement": {"margin": 0.05, "all methods": {"on_each_member's_sign": {"agree": 3, "disagree": 0}, "on_each_pair's_order": {"agree": 3, "disagree": 0}}, "PBE0-D3(BJ) against ωB97M-V": {"on_each_member's_sign": {"agree": 3, "disagree": 0}, "on_each_pair's_order": {"agree": 3, "disagree": 0}, "mean_difference": -0.127, "mean_absolute_difference_as_percent_of_the_mean_size": 3.2, "mean_absolute_difference_in_changes_between_members_as_percent_of_their_mean_size": 7.3}, "r²SCAN-D4 against ωB97M-V": {"on_each_member's_sign": {"agree": 3, "disagree": 0}, "on_each_pair's_order": {"agree": 3, "disagree": 0}, "mean_difference": -0.397, "mean_absolute_difference_as_percent_of_the_mean_size": 9.9, "mean_absolute_difference_in_changes_between_members_as_percent_of_their_mean_size": 20.2}, "B2GP-PLYP-D3(BJ) against ωB97M-V": {"on_each_member's_sign": {"agree": 3, "disagree": 0}, "on_each_pair's_order": {"agree": 3, "disagree": 0}, "mean_difference": -0.533, "mean_absolute_difference_as_percent_of_the_mean_size": 13.3, "mean_absolute_difference_in_changes_between_members_as_percent_of_their_mean_size": 27.5}, "CCSD(T) against ωB97M-V": {"on_each_member's_sign": {"agree": 3, "disagree": 0}, "on_each_pair's_order": {"agree": 3, "disagree": 0}, "mean_difference": -0.36, "mean_absolute_difference_as_percent_of_the_mean_size": 9.0, "mean_absolute_difference_in_changes_between_members_as_percent_of_their_mean_size": 1.6}}}, {"quantity": "the peak of the total cross section for ionisation by electrons, in Å²", "methods_and_checks": ["The binary-encounter-Bethe (BEB) model, on PySCF's Hartree–Fock orbitals with its threshold moved to DFT's ionisation energy, or on G₀W₀'s levels from ωB97X-D3(BJ). Both have core potentials beyond Ne. On 1 measured peak cross section of a transition metal's compound, BEB on Hartree–Fock's levels is off by 0.30 Å² (2.0%), but that is too few to judge."], "members": [{"member": "RuO3", "BEB on Hartree–Fock's levels": 7.37, "BEB on G₀W₀'s levels": 8.84}, {"member": "RuO3F", "BEB on Hartree–Fock's levels": 8.14, "BEB on G₀W₀'s levels": 9.87}, {"member": "RuO3F2", "note": "In ωB97M-V, RuO3F2 is a mixture of spins (⟨S²⟩ is 0.54, against 0.00 for a pure singlet), and no energy is corrected for that.", "BEB on Hartree–Fock's levels": 8.61, "BEB on G₀W₀'s levels": 10.9}], "agreement": {"BEB on G₀W₀'s levels against BEB on Hartree–Fock's levels": {"on_each_member's_sign": {"agree": 3, "disagree": 0}, "on_each_pair's_order": {"agree": 3, "disagree": 0}, "mean_difference": 1.83, "mean_absolute_difference_as_percent_of_the_mean_size": 22.8, "mean_absolute_difference_in_changes_between_members_as_percent_of_their_mean_size": 66.1}}}, {"quantity": "the mean static electronic polarisability, in Å³", "methods_and_checks": ["ωB97M-V without its VV10 term, in PySCF, with all electrons in x2c-TZVPPall and diffuse functions. The polarisability is the electronic part alone, from the dipole in small static fields. The check that follows covers only the members that are marked as within it. On 16 measured polarisabilities (of hydrides, halides, three metallocenes and OsO4), ωB97M-V is off by a mean of 0.31 Å³ (3.6%), which passes the limit of 6% that was set beforehand, as do its trends."], "members": [{"member": "RuO3", "note": "It's within the check.", "ωB97M-V": 6.5}, {"member": "RuO3F", "ωB97M-V": 7.03}, {"member": "RuO3F2", "note": "In ωB97M-V, RuO3F2 is a mixture of spins (⟨S²⟩ is 0.54, against 0.00 for a pure singlet), and no energy is corrected for that.", "ωB97M-V": 7.91}]}]}